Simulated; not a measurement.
{"formula": "Ba2MnO4", "space_group": "Pnma", "property": "effective masses", "method": {"name": "r²SCAN+U without spin–orbit coupling or phonons, as the bare bands' conductivity masses, averaged over each edge's carriers at 300 K", "program": "The DFT code and BoltzTraP2 26.3.1"}, "notes": ["A carrier's mass is the harmonic mean over directions.", "The distance to the next band is the least at one k-point, among the states within 0.1 eV of the edge.", "The moments are held in their order, which a real crystal may have lost at 300 K. Another order, even of nearly the same energy, can halve or double a heavy mass.", "Values are capped at 50 mₑ. A heavier mass is only rough, and the interpolation's noise can make it far too light.", "These masses can depend strongly on the U, and with the same U two codes differed by a quarter in one of our tests. Real carriers in such a crystal may hop as small polarons, which are left out.", "Coordinates of k are in the reciprocal axes of the conventional cell.", "The remaining notes are on the crystal's structure and ground state.", "In our tests on oxides, the gap in r²SCAN with a U missed measured ones by 0.5 eV on average, and was about as often too wide as too narrow.", "r²SCAN+U can choose the wrong magnetic order, or give one to a crystal that really has none."], "caution": "Some of these results are doubtful; see the notes after them.", "structure": {"cell": {"a": 7.671, "b": 5.786, "c": 10.495}, "sites": [["Ba", "4c", -0.0003, 0.25, 0.1977], ["Ba", "4c", 0.1417, 0.25, 0.5826], ["Mn", "4c", 0.2119, 0.25, 0.9246], ["O", "4c", 0.3243, 0.25, 0.0789], ["O", "4c", 0.4831, 0.25, 0.6082], ["O", "8d", 0.2014, 0.5, 0.3582]], "relaxed_in": "r²SCAN+U (U = 1.7 eV on Mn)", "starting_structure": "a guess, made by putting other elements into another crystal's structure, and relaxing or resizing it with learned potentials"}, "values": {"electron_mass_mₑ": 2.6, "electron_masses_by_direction_mₑ": {"along b": 0.92, "along a": 18, "along c": "over 50"}, "electron_density_of_states_mass_mₑ": 5.9, "effective_density_of_conduction_states_at_300_K_per_cm3": 3.6e+20, "conduction_bottom_at": "zone-boundary point k = (0, 0.5, 0.5)", "distance_to_the_next_conduction_band_of_its_spin_eV": 0.0, "hole_mass_mₑ": 21, "hole_masses_by_direction_mₑ": {"along b": 14, "along a": 14, "along c": "over 50"}, "hole_density_of_states_mass_mₑ": 15, "effective_density_of_valence_states_at_300_K_per_cm3": 1.5e+21, "valence_top_at": "zone-boundary point k = (0, 0.5, 0.5)", "distance_to_the_next_valence_band_of_its_spin_eV": 0.0}, "ground_state": {"method": "r²SCAN+U", "program": "dft", "energy_above_hull_meV_per_atom": 89, "magnetic_order": "antiferromagnetic"}, "notes_on_the_results": {"notes": ["Electrons, whose edge lies at the zone-boundary point k = (0, 0.5, 0.5): 0.92 mₑ along b, 18.1 along a and 120 along c, with a harmonic mean of 2.61. Their density-of-states mass, with all bands and valleys, is 5.90 mₑ. At the edge's own wavevector, the next band of its spin lies 0.03 eV higher. Among the states within 0.1 eV of the edge, that vertical distance falls to zero.", "Holes, whose edge lies at the zone-boundary point k = (0, 0.5, 0.5): 13.9 mₑ along b, 14.1 along a and 350 along c, with a harmonic mean of 20.6. Their density-of-states mass, with all bands and valleys, is 15.2 mₑ. At the edge's own wavevector, the next band of its spin lies 0.01 eV lower. Among the states within 0.1 eV of the edge, that vertical distance falls to zero.", "The gap of these bands, 1.08 eV, is well under HSE06's, 2.37, but HSE06 can overstate the gaps of such compounds, so either may be the nearer.", "The remaining notes are on the crystal's structure and ground state.", "Another structure of this formula, one from the Materials Project in space group I4/mmm, lies 62 meV per atom below the crystal."], "on_the_method": {"known_error": "We have no test on magnets or on bands as narrow as its holes', whose masses depend strongly on the functional and the U, and whose real carriers often hop as small polarons."}}, "run_times": {"this_property": ["r²SCAN+U single point with band energies, 5 runs (28 atoms, 90 k-points, spin-polarised): from 42 s (bands at 30 k-points) to 7.3 min (bands at 320 k-points) on 16 vCPUs (Intel Xeon), summing to 24 min.", "BoltzTraP2, band interpolation and Boltzmann transport (28 atoms, 8 bands, 370 irreducible k-points): 3 s on 4 vCPUs (AMD EPYC).", "Together these used 6.5 vCPU-hours."]}}